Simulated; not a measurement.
{"formula": "Ba2O", "space_group": "P4/nmm", "property": "phonon-limited electrical resistivity", "method": {"name": "An attempt at harmonic phonons and their coupling to the electrons by linear response in r²SCAN, without spin–orbit coupling, and then at the Boltzmann equation, whose result our own script scales to the converged plasma energy", "program": "dft", "known_error": "In our tests, several metals that have been made had an imaginary phonon in PBEsol, and of the 48 that didn't, three had one in r²SCAN."}, "notes": ["The second relaxation and the linear response have no dispersion forces."], "caution": "Some of these results are doubtful; see the notes after them.", "structure": {"origin_choice": 2, "cell": {"a": 5.083, "c": 9.49}, "sites": [["Ba", "2a", 0.75, 0.25, 0], ["Ba", "2c", 0.25, 0.25, 0.3463], ["O", "2c", 0.25, 0.25, 0.0896]], "relaxed_in": "r²SCAN+rVV10", "starting_structure": "a calculated one from the Open Quantum Materials Database"}, "values": {"resistivity_300K_microohm_cm": null}, "ground_state": {"method": "r²SCAN+rVV10", "program": "dft", "energy_above_hull_meV_per_atom": 52, "magnetic_order": "none"}, "notes_on_the_results": {"notes": ["No value is given. It is a semimetal or a poor metal, with a plasma energy of 0.7 eV in r²SCAN, whose few carriers depend too much on the functional and the mesh. There were 2 runs, in which the phonons' mesh, the k-points and the Fermi surface's mesh stood for supercells of the following widths. At 14, 28 and 84 Å, some phonons came out imaginary between the calculated wavevectors. At 18, 36 and 108 Å, the plasma energy was too low, and λ was 0.049.", "Its Fermi surface has features that are too fine for the mesh. The run's numbers follow all the same. They may be far off.", "The DFT code relaxed the crystal again in r²SCAN, where its volume is 2.1% larger. Linear response gave its harmonic phonons and their coupling to the electrons, on a mesh that stands for a supercell 18 Å wide. The electrons' smearing of 0.4 eV, with which the phonons were calculated, can hide a weak charge-density wave. For the sums over the Fermi surface, the phonons and their coupling were interpolated onto a much denser mesh.", "By the Boltzmann equation, phonons give a perfect crystal 108 μΩ cm at 300 K, as the inverse of its mean conductivity. It is 80.0 in the plane of a and b, and 359 along c.", "Carriers, in r²SCAN: a plasma energy of 0.74 eV, 0.14 states per eV per atom at the Fermi level, and a root mean square speed of 0.25 × 10⁶ m/s. The plasma energy is a root mean square over directions. It is 0.867 in the plane of a and b, and 0.390 along c. The density of states is averaged over much less than 0.1 eV, and a mean over that range differs from it.", "Scattering: λ = 0.05, and λ_tr = 0.05 with each collision counted by how much it turns the current. Half of λ_tr comes from phonons under 7.1 meV. The lifetime, by Drude's formula, is 82.2 fs.", "In μΩ cm, the resistivity is 1207 λ_tr over the square of the plasma energy in eV, times 0.97 for how fully 300 K excites the phonons, and times 1.13 for the rest: the current favours the states that scatter least, and the bands change within kT of the Fermi level. With only the temperature and the phonons' excitation changed, as in Ziman's formula, it rises by 0.354% per K at 300 K, and falls to 21.4 μΩ cm at 77 K, where that formula errs high. Half of the resistivity at 77 K comes from phonons under 5.4 meV.", "The mean free path, weighted by the current, is 22.4 nm. A square wire 8 nm wide along a, the best of three directions at right angles, would have 225 μΩ cm, if its walls scatter every electron diffusely. Wires in other directions may differ: in our two tests on cubic metals, they gave up to 7% more in NiAl, and about twice as much in ReO₃.", "By Drude's formula, the resistivity is scaled from the plasma energy on the Fermi surface's mesh to the converged one. The mean free path isn't scaled, and its change with the mesh isn't given. With an eighth of the points on the mesh for the Fermi surface, the resistivity comes out 71% higher, and changes by up to 94% along single directions, and the wire's differs by 18%. That is usually mostly the coarser mesh's own error, and no error bar. The full mesh's density of states is within 3% of the converged one. These numbers are from the run at 18, 36 and 108 Å. At q = (0, 0, 0.5) and q = (0.5, 0, 0.5) in the reciprocal axes of the cell that is given, where a distortion would double the primitive cell, the phonons are merely interpolated, so an instability there could be missed. The usual correction of the interpolated phonons, from a finer mesh of k-points, couldn't be had, so they are interpolated plainly, which can put λ a fifth or more off.", "The remaining notes are on the crystal's structure and ground state.", "Another structure of this formula, one from our own calculations in space group Ibam, lies 30 meV per atom below the crystal."]}, "run_times": {"this_property": ["r²SCAN single point (6 atoms, 75 k-points): 4 s on 4 vCPUs (Intel Xeon 6975P-C).", "r²SCAN relaxation, 2 runs (6 atoms): 8 s (192 k-points, 4 steps) and 12 s (384 k-points, 2 steps) on 4 vCPUs.", "r²SCAN DFPT electron–phonon coupling with its ground state, Boltzmann resistivity and Eliashberg equations, stopped early after an imaginary phonon (6 atoms, 64 k-points, 8-point q-mesh): 9.0 min on 16 vCPUs (Intel Xeon).", "r²SCAN DFPT electron–phonon coupling with its ground state, Boltzmann resistivity and Eliashberg equations (6 atoms, 144 k-points, 18-point q-mesh, 3,888-point fine k- and q-mesh): 9.2 min on 60 vCPUs (AMD EPYC).", "Together these used 12 vCPU-hours."]}}